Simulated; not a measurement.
{"formula": "Ba2VSe3F2", "space_group": "Pnma", "property": "electric field gradients and quadrupole couplings", "method": {"name": "r²SCAN", "program": "dft", "known_error": "In our tests on 74 crystals, none a known magnet or with a U, 83 quadrupole couplings lay typically 10% from the measured ones, but small ones can be far off, and in four salts with nearly degenerate d orbitals Fe's Mössbauer splittings were mostly 1.6 to 3 times too large."}, "notes": ["The gradients are for atoms at rest. Vzz is the tensor's principal value of largest size. A coupling is the size of eQVzz/h, for the isotope's tabulated quadrupole moment Q (Stone, IAEA, INDC(NDS)-0833, 2021). A site's number counts its element's sites in the structure's order.", "The gradients are those of the magnetic state, whose order, uneven filling of the orbitals or slight distortion can give a site a gradient or an asymmetry that the structure's symmetry forbids. Where it makes a site's atoms differ, the largest is given. An NQR line leaves out the hyperfine field of that order, which would split it.", "The remaining notes are on the crystal's structure and ground state.", "r²SCAN can choose the wrong magnetic order, or give one to a crystal that really has none."], "caution": "Some of these results are doubtful; see the notes after them.", "structure": {"cell": {"a": 6.339, "b": 19.256, "c": 6.505}, "sites": [["Ba", "8d", 0.2485, 0.0739, 0.0051], ["V", "4c", 0.3448, 0.25, 0.4016], ["Se", "4c", 0.2249, 0.25, 0.054], ["Se", "8d", 0.249, 0.1416, 0.5182], ["F", "8d", -0.0001, 0.0005, 0.7486]], "relaxed_in": "r²SCAN", "starting_structure": "a guess, made by putting other elements into another crystal's structure, and relaxing or resizing it with learned potentials"}, "values": {"sites": {"Ba": {"Vzz_1e21_V_per_m2": 3.45, "asymmetry": 0.07, "isotope": "137Ba", "quadrupole_coupling_size_MHz": 19.7, "highest_NQR_line_MHz": 9.85}, "V": {"Vzz_1e21_V_per_m2": -1.84, "asymmetry": 0.73, "Vzz_axis": "at 65° to its shortest bond (to Se)", "isotope": "51V", "quadrupole_coupling_size_MHz": 2.32, "highest_NQR_line_MHz": 0.468}, "Se1": {"Vzz_1e21_V_per_m2": 6.68, "asymmetry": 0.75}, "Se2": {"Vzz_1e21_V_per_m2": -2.88, "asymmetry": 0.41}, "F": {"Vzz_1e21_V_per_m2": 0.42, "asymmetry": 0.85}}}, "ground_state": {"method": "r²SCAN", "program": "dft", "energy_above_hull_meV_per_atom": 0, "magnetic_order": "ferromagnetic", "kind_of_order_is_decided_in_this_method": false}, "notes_on_the_results": {"notes": ["By Löwdin's projections, V's d orbitals hold 3.65 electrons, and dxy + dx²−y² − (dxz + dyz)/2 − dz² is −0.32, with z along the axis of Vzz. These counts move charge from anions to cations, so they compare only between sites with like neighbours, and to about 0.03 electron. A positive imbalance makes Vzz more positive, but uneven p orbitals, which aren't counted, often outweigh it.", "Where the asymmetry is near 1, Vzz's sign and axis say little.", "The remaining notes are on the crystal's structure and ground state.", "The magnetic order is undecided, since the lowest states are too close to rank with confidence.", "Without a U, the gap in r²SCAN of a compound with moments on an open d shell can be several times too narrow."]}, "run_times": {"this_property": ["r²SCAN single point with electric field gradients (32 atoms, 50 k-points, spin-polarised): 69 s on 16 vCPUs (AMD EPYC).", "r²SCAN single point (32 atoms, 50 k-points, spin-polarised): 2.8 min on 16 vCPUs (Intel Xeon).", "Together these used 63 vCPU-minutes."]}}